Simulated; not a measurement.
{"formula": "MgMnV(PO4)2F2", "space_group": "P1", "property": "effective masses", "method": {"name": "r²SCAN+U without spin–orbit coupling or phonons, as the bare bands' conductivity masses, averaged over each edge's carriers at 300 K", "program": "The DFT code and BoltzTraP2 26.3.1"}, "notes": ["A carrier's mass is the harmonic mean over directions.", "The distance to the next band is the least at one k-point, among the states within 0.1 eV of the edge.", "The moments are held in their order, which a real crystal may have lost at 300 K. Another order, even of nearly the same energy, can halve or double a heavy mass.", "Values are capped at 50 mₑ. A heavier mass is only rough, and the interpolation's noise can make it far too light.", "These masses can depend strongly on the U, and with the same U two codes differed by a quarter in one of our tests. Real carriers in such a crystal may hop as small polarons, which are left out.", "The remaining notes are on the crystal's structure and ground state.", "In our tests on oxides, the gap in r²SCAN with a U missed measured ones by 0.5 eV on average, and was about as often too wide as too narrow.", "r²SCAN+U can choose the wrong magnetic order, or give one to a crystal that really has none."], "caution": "Some of these results are doubtful; see the notes after them.", "values": {"electron_mass_mₑ": 5.1, "electron_masses_by_direction_mₑ": {"at 2° from b": 1.9, "at 9° from [10−1]": 20, "at 23° from [111]": "over 50"}, "electron_density_of_states_mass_mₑ": 8.3, "effective_density_of_conduction_states_at_300_K_per_cm3": 6e+20, "distance_to_the_next_conduction_band_of_its_spin_eV": 0.89, "hole_mass_mₑ": 9.8, "hole_masses_by_direction_mₑ": {"at 5° from [11−1]": 4.2, "at 4° from [1−10]": 18, "at 5° from [111]": "over 50"}, "hole_density_of_states_mass_mₑ": 12, "effective_density_of_valence_states_at_300_K_per_cm3": 1e+21, "distance_to_the_next_valence_band_of_its_spin_eV": 0.22}, "structure": {"cell": {"a": 5.201, "b": 5.268, "c": 7.288, "alpha": 110, "beta": 104.38, "gamma": 97.52}, "sites": [["Mg", "1a", 0, 0, 0], ["Mn", "1a", 0.6005, 0.9441, 0.346], ["V", "1a", 0.0887, 0.433, 0.8224], ["P", "1a", 0.5346, 0.571, 0.5993], ["P", "1a", 0.6379, 0.3192, 0.0753], ["O", "1a", 0.3257, 0.2278, 0.9755], ["O", "1a", 0.3813, 0.5906, 0.7557], ["O", "1a", 0.455, 0.7752, 0.5], ["O", "1a", 0.4623, 0.2745, 0.4367], ["O", "1a", 0.7291, 0.6212, 0.2226], ["O", "1a", 0.7399, 0.1127, 0.1725], ["O", "1a", 0.7948, 0.2718, 0.9156], ["O", "1a", 0.8433, 0.6671, 0.7273], ["F", "1a", 0.2008, 0.7604, 0.088], ["F", "1a", 0.9712, 0.1202, 0.5791]], "relaxed_in": "r²SCAN+U (U = 1.7 eV on Mn and 1 eV on V)", "starting_structure": "a calculated one from the Materials Project"}, "ground_state": {"method": "r²SCAN+U", "program": "dft", "energy_above_hull_meV_per_atom": 66, "magnetic_order": "antiferromagnetic"}, "notes_on_the_results": {"notes": ["Electrons: 1.86 mₑ at 2° from b, 19.5 at 9° from [10−1] and 3000 at 23° from [111], with a harmonic mean of 5.08. Their density-of-states mass, with all bands and valleys, is 8.33 mₑ. At the edge's own wavevector, the next band of its spin lies 1.03 eV higher. Among the states within 0.1 eV of the edge, that vertical distance falls to about 0.89 eV.", "Holes: 4.22 mₑ at 5° from [11−1], 17.7 at 4° from [1−10] and 73 at 5° from [111], with a harmonic mean of 9.77. Their density-of-states mass, with all bands and valleys, is 11.8 mₑ. At the edge's own wavevector, the next band of its spin lies 0.35 eV lower. Among the states within 0.1 eV of the edge, that vertical distance falls to about 0.22 eV.", "The gap of these bands, 0.68 eV, is well under HSE06's, 2.15, but HSE06 can overstate the gaps of such compounds, so either may be the nearer.", "The magnetic cell is twice as large as the crystal's primitive cell. That folds the bands, so the next band can be the same one, brought from another wavevector.", "The remaining notes are on the crystal's structure and ground state.", "Another structure of this formula, one from the Materials Project in space group P-1, lies 11 meV per atom below the crystal."], "on_the_method": {"known_error": "We have no test on magnets or on bands as narrow as its electrons' and holes', whose masses depend strongly on the functional and the U, and whose real carriers often hop as small polarons."}}, "run_times": {"this_property": ["r²SCAN+U single point with band energies, 5 runs (30 atoms, 144 k-points, spin-polarised): from 51 s (bands at 1 k-point) to 3.9 min (bands at 320 k-points) on 16 vCPUs (AMD EPYC), summing to 13 min.", "BoltzTraP2, band interpolation and Boltzmann transport (30 atoms, 6 bands, 341 irreducible k-points): 4 s on 4 vCPUs (Intel Xeon).", "Together these used 3.4 vCPU-hours."]}}